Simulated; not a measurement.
{"formula": "CsRbHBr3", "space_group": "Cmcm", "property": "effective masses", "method": {"name": "r²SCAN+rVV10 without spin–orbit coupling or phonons, as the bare bands' conductivity masses, averaged over each edge's carriers at 300 K", "program": "The DFT code and BoltzTraP2 26.3.1", "known_error": "We have no test on bands as narrow as its holes', whose masses depend strongly on the functional, and whose real carriers often hop as small polarons, while in our tests the electrons' masses of 12 semiconductors were 8% off HSE06's."}, "notes": ["A carrier's mass is the harmonic mean over directions.", "The distance to the next band is the least at one k-point, among the states within 0.1 eV of the edge.", "Values are capped at 50 mₑ. A heavier mass is only rough, and the interpolation's noise can make it far too light.", "Coordinates of k are in the reciprocal axes of the conventional cell.", "The remaining notes are on the crystal's structure and ground state.", "The gap of a halide in r²SCAN+rVV10 is typically 25 to 35% too narrow, by our tests."], "caution": "Some of these results are doubtful; see the notes after them.", "values": {"electron_mass_mₑ": 0.42, "electron_masses_by_direction_mₑ": {"along c": 0.36, "along a": 0.44, "along b": 0.47}, "electron_density_of_states_mass_mₑ": 0.41, "effective_density_of_conduction_states_at_300_K_per_cm3": 6.7e+18, "conduction_bottom_at": "Γ", "distance_to_the_next_conduction_band_eV": 0.83, "hole_mass_mₑ": 4.4, "hole_masses_by_direction_mₑ": {"along c": 1.6, "along a": 30, "along b": "over 50"}, "hole_density_of_states_mass_mₑ": 7.8, "effective_density_of_valence_states_at_300_K_per_cm3": 5.5e+20, "valence_top_at": "zone-boundary point k = (0, 1, 0)", "distance_to_the_next_valence_band_eV": 0.01}, "structure": {"cell": {"a": 5.127, "b": 17.26, "c": 10.468}, "sites": [["Cs", "4c", 0, 0.2578, 0.25], ["Rb", "4a", 0, 0, 0], ["H", "4c", 0, 0.6277, 0.25], ["Br", "4c", 0, 0.8894, 0.25], ["Br", "8f", 0, 0.3692, 0.587]], "relaxed_in": "r²SCAN+rVV10", "starting_structure": "a calculated one from the Alexandria database"}, "ground_state": {"method": "r²SCAN+rVV10", "program": "dft", "energy_above_hull_meV_per_atom": 60, "magnetic_order": "none"}, "notes_on_the_results": {"notes": ["Holes, whose edge lies at the zone-boundary point k = (0, 1, 0): 1.57 mₑ along c, 30.4 along a and 140 along b, with a harmonic mean of 4.43. Their density-of-states mass, with all bands and valleys, is 7.80 mₑ. At the edge's own wavevector, the next band lies 0.11 eV lower. Among the states within 0.1 eV of the edge, that vertical distance falls to about 0.01 eV.", "With spin–orbit coupling the valence top is at Γ, so the holes' masses may differ from these."]}, "run_times": {"this_property": ["r²SCAN+rVV10 single point with band energies, 6 runs (12 atoms, 24 k-points): from 10 s to 41 s (both of those: bands at 320 k-points) on 16 vCPUs, summing to 2.0 min.", "BoltzTraP2, band interpolation and Boltzmann transport (12 atoms, 7 bands, 466 irreducible k-points): 8 s on 4 vCPUs (AMD EPYC).", "Together these used 33 vCPU-minutes."]}}